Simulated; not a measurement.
{"reaction": "Ga(OEt)3 + H2O → Ga(OH)(OEt)2 + EtOH", "what": "Exchange of OEt in triethoxogallium with H2O, in the gas", "ligands": {"OEt": "ethoxo", "OH": "hydroxo"}, "about": "Each species is calculated as one uncharged molecule in vacuum, in its lowest form found, whatever its form in a real solid, liquid or vapour. Molecules are chosen to fill series, and some have never been made.", "series": ["Exchange of OEt in M(OEt)3 with H2O, in the gas", "Exchange of X in GaX3 with H2O, in the gas", "Exchange of OEt in Ga(OEt)3 with a co-reactant, in the gas"], "method": {"program": "The DFT code, in Gaussian basis sets, with all electrons and scalar relativity (X2C).", "structures": "Shapes, conformers and spins were searched with the learned potential OrbMol-v2. The lowest few of each spin were then relaxed in PBE0-D3(BJ), which also gave the harmonic vibrations. That used x2c-TZVPPall on C and H, and the energies' basis on other atoms.", "energies": "Single points on those structures, each with a search for lower electronic states, in x2c-TZVPPall (quadruple zeta from K on) with added diffuse functions, and with no counterpoise correction. Open shells are unrestricted, and so is a singlet where that lowers it. Each species has the spin that is lowest in ωB97M-V, which is the main method. ωB97M(2) is a double hybrid.", "CCSD(T)": "On restricted Hartree–Fock orbitals, in x2c-TZVPPall, plus MP2's change on going to x2c-QZVPPall with added diffuse functions. Hf to Hg instead have cc-pwCVTZ-PP and cc-pwCVQZ-PP, with core potentials. The valence is correlated, with any shells just under it, and the rest is frozen. It isn't extrapolated to a complete basis.", "thermal_terms": "An ideal gas at 1 bar, of rigid rotors with PBE0-D3(BJ)'s unscaled harmonic vibrations. The entropy of modes under about 100 cm⁻¹ is damped by Grimme's formula. Only one conformer counts, so entropies and free energies of floppy molecules are rough. All the methods share these terms, and the spin–orbit shift.", "charges_and_bond_orders": "Intrinsic charges and spin populations come from the DFT code's own form of intrinsic atomic orbitals, and bond orders are Wiberg–Mayer indices in similar orbitals.", "spin_orbit_coupling": "Only degenerate radicals' first-order lowering is counted, from their PBE0 orbitals, or for a free atom from the DFT code's built-in PBE atom."}, "check_against_measurements": "This reaction counts as unchecked, as the check had too few cases like it. On 30 measured exchange enthalpies (nearly all the mean, per ligand, of replacing all of a centre's halides, methyls or hydrides with HF or water), ωB97M-V is off by a mean of 5 kJ/mol (11%), and passes the marks that were set beforehand.", "check_of_the_search": "Of 139 random reactions that were searched again, with 2.5 times the effort and other random starts, 0 of 263 species and 2 of 32 saddles came out over 4 kJ/mol lower. The largest fall in a barrier was 41 kJ/mol (13%). The reaction enthalpies moved by a mean of 0.1 kJ/mol (0.04%). That leaves out 1 whose repeat hadn't ended.", "products_less_reactants": {"enthalpy_at_298_K_kJ_per_mol": {"ωB97M-V": 0.8, "PBE0-D3(BJ)": 0.4, "r²SCAN-D4": 1.2, "ωB97M(2)": 1.4, "CCSD(T)": 3.0}, "agreement": "The 5 values leave its sign open, as at least one is within 4 kJ/mol of zero. They span 3 kJ/mol.", "its_parts_kJ_per_mol": {"ωB97M-V electronic energy": -0.6, "spin–orbit shift": 0.0, "PBE0-D3(BJ) zero-point energy": 5.1, "heating to 298 K": -3.7}, "PBE0-D3(BJ)_entropy_at_298_K_J_per_mol_K": 34, "ωB97M-V_Gibbs_energy_at_1_bar_kJ_per_mol": {"298 K": -9, "500 K": -18, "700 K": -28}, "D3(BJ)_dispersion's_part_of_PBE0's_value_kJ_per_mol": 5.6}, "barrier": {"path": "One step, in the reactant's spin, in which one molecule of the co-reactant binds to the centre, and passes a hydrogen to the leaving ligand's donor atom. No other mechanism was searched, and one may be faster. Any complex of the two reactants isn't calculated here. Where a Lewis acid meets a base such as NH3 or H2O, the barrier from their complex can be higher by 100 kJ/mol or more.", "search": "It's the lowest found in 48 tries with the learned potential OrbMol-v2, refined in PBE0-D3(BJ). Only the potential's own saddle, which lies close by, was followed downhill to both sides.", "check_against_measurements": "This kind of step is unchecked, as the check had no such case. A check on 9 measured activation energies (of β-hydride elimination from alkyls of B, Al and Ga, and of the decay of SiH4, Si2H6 and GeH4) missed its marks, as only 5 gave a saddle in PBE0. With ωB97M-V added for such saddles, 9 of the same cases give one, and ωB97M-V is off by a mean of 10 kJ/mol (6.3%), and most on Si2H6, whose saddle lies under its products. Its changes between like molecules are 83% off, and too few are clear for a verdict.", "notes": ["The saddle lies below the separate reactants, which first bind to each other.", "In enthalpy the saddle lies below the separate products, so parting those takes more than this barrier."], "from_the_separate_reactants_to_the_saddle_without_tunnelling": {"enthalpy_at_298_K_kJ_per_mol": {"ωB97M-V": -36.1, "PBE0-D3(BJ)": -40.9, "r²SCAN-D4": -46.7, "ωB97M(2)": -33.0, "CCSD(T)": -33.9}, "agreement": "The 5 values agree on its sign. They span 14 kJ/mol, or 38% of ωB97M-V's.", "its_parts_kJ_per_mol": {"ωB97M-V electronic energy": -31.0, "spin–orbit shift": 0.0, "PBE0-D3(BJ) zero-point energy": 0.7, "heating to 298 K": -5.8}, "PBE0-D3(BJ)_entropy_at_298_K_J_per_mol_K": -152, "ωB97M-V_Gibbs_energy_at_1_bar_kJ_per_mol": {"298 K": 9, "500 K": 40, "700 K": 71}, "D3(BJ)_dispersion's_part_of_PBE0's_value_kJ_per_mol": -9.5}, "saddle_in_PBE0-D3(BJ)": {"imaginary_wavenumber_cm⁻¹": 985, "breaking": [{"bond": "O–H", "length_Å": 1.202, "order": 0.42}, {"bond": "Ga–O", "length_Å": 1.935, "order": 0.48}], "forming": [{"bond": "O–H", "length_Å": 1.238, "order": 0.39}, {"bond": "Ga–O", "length_Å": 1.963, "order": 0.47}], "moving_hydrogen's_intrinsic_charge_e": 0.39, "centre's_intrinsic_charge_e": 1.22, "atoms_Å": "Ga 0.000 0.000 0.000; C 0.191 3.461 0.185; C 1.187 2.430 0.670; O 0.556 1.250 1.123; H -0.358 3.091 -0.683; H -0.526 3.696 0.973; H 0.702 4.384 -0.103; H 1.915 2.211 -0.122; H 1.753 2.830 1.518; C -3.132 0.822 -1.430; C -2.021 0.094 -2.146; O -0.756 0.553 -1.693; H -4.104 0.492 -1.800; H -3.049 1.899 -1.583; H -3.096 0.622 -0.357; H -2.074 0.280 -3.222; H -2.113 -0.986 -1.983; C -2.180 -0.677 2.424; C -1.116 -1.644 1.954; O -0.793 -1.479 0.590; H -3.088 -0.785 1.827; H -2.434 -0.859 3.471; H -1.825 0.355 2.343; H -1.471 -2.674 2.070; H -0.222 -1.541 2.583; O 1.264 -0.485 -1.422; H 0.280 -0.064 -1.970; H 1.390 -1.430 -1.530"}}, "rates": {"method": "Transition-state theory for this one path, with no tunnelling or recrossing, for a free precursor molecule in 100 Pa of the co-reactant. It's capped where the step or its reverse would outrun the collisions of hard spheres 5 Å across. Where the two bind by over about 90 kJ/mol, most of the precursor can be held as their complex, and reacts more slowly than this. It's the forward rate alone, in the high-pressure limit, so a small molecule at a reactor's pressure can be far slower, and a surface far faster. The rates aren't checked against measurements, and an error of 10 kJ/mol changes one 8-fold at 300 °C. The methods share their entropies, whose error can be tenfold too, and isn't in the spread.", "200 °C": {"log10_of_the_rate_per_s": {"ωB97M-V": 6.0, "PBE0-D3(BJ)": 6.5, "r²SCAN-D4": 7.0, "ωB97M(2)": 5.7, "CCSD(T)": 5.8}, "spread_across_methods_in_powers_of_ten": 1.3, "at the cap that the reactants' meeting sets": ["r²SCAN-D4"], "in_ωB97M-V": {"set_by": "the saddle", "ΔH_kJ_per_mol": -36, "log10_of_the_prefactor_of_exp(−ΔH/RT)_per_s": 2.0}}, "300 °C": {"log10_of_the_rate_per_s": {"ωB97M-V": 5.4, "PBE0-D3(BJ)": 5.8, "r²SCAN-D4": 6.3, "ωB97M(2)": 5.1, "CCSD(T)": 5.2}, "spread_across_methods_in_powers_of_ten": 1.2, "in_ωB97M-V": {"set_by": "the saddle", "ΔH_kJ_per_mol": -36, "log10_of_the_prefactor_of_exp(−ΔH/RT)_per_s": 2.1}}, "400 °C": {"log10_of_the_rate_per_s": {"ωB97M-V": 5.0, "PBE0-D3(BJ)": 5.3, "r²SCAN-D4": 5.8, "ωB97M(2)": 4.7, "CCSD(T)": 4.8}, "spread_across_methods_in_powers_of_ten": 1.1, "in_ωB97M-V": {"set_by": "the saddle", "ΔH_kJ_per_mol": -35, "log10_of_the_prefactor_of_exp(−ΔH/RT)_per_s": 2.2}}}, "species": [{"species": "Ga(OEt)3", "name": "triethoxogallium", "formula": "C6H15GaO3", "spin": "singlet", "starts_relaxed": {"by the learned potential": 48, "by DFT, until clearly higher": 3}, "in_PBE0-D3(BJ)": {"bonds_to_the_centre": [{"ligand": "OEt", "count": 3, "distances_Å": {"Ga–O": 1.766}, "bond_order": 0.85, "relaxed_force_constant_N_per_m": 379, "ligand's_intrinsic_charge_e": -0.41}], "angles_degrees": {"O–Ga–O": [120]}, "centre's_charge_e": {"intrinsic": 1.22, "Bader": 1.87}, "dipole_moment_D": 0.41, "highest_filled_level_eV": -7.79, "orbital_gap_eV": 7.15, "zero_point_energy_kJ_per_mol": 554.2, "entropy_at_298_K_J_per_mol_K": 499, "strongest_harmonic_infrared_bands_[cm⁻¹,km/mol]": [[651, 171], [1102, 207], [1134, 480], [3016, 190], [3117, 99]], "atoms_Å": "Ga 0.000 0.000 0.000; C 0.757 3.216 0.388; C 1.743 2.085 0.581; O 1.120 0.896 1.030; H 0.044 2.974 -0.404; H 0.208 3.407 1.312; H 1.275 4.134 0.100; H 2.293 1.908 -0.351; H 2.479 2.354 1.344; C -2.602 0.003 -2.071; C -1.167 -0.161 -2.519; O -0.254 0.510 -1.671; H -3.284 -0.476 -2.778; H -2.864 1.061 -2.005; H -2.755 -0.461 -1.093; H -1.033 0.268 -3.517; H -0.920 -1.227 -2.591; C -1.247 -0.900 2.939; C -0.645 -1.874 1.952; O -0.800 -1.452 0.610; H -2.304 -0.738 2.722; H -1.160 -1.282 3.959; H -0.726 0.061 2.898; H -1.145 -2.845 2.028; H 0.414 -2.037 2.187"}}, {"species": "H2O", "name": "water", "formula": "H2O", "smiles": "O", "spin": "singlet"}, {"species": "Ga(OH)(OEt)2", "name": "diethoxo(hydroxo)gallium", "formula": "C4H11GaO3", "spin": "singlet", "starts_relaxed": {"by the learned potential": 40, "by DFT, until clearly higher": 3}, "in_PBE0-D3(BJ)": {"bonds_to_the_centre": [{"ligand": "OH", "count": 1, "distances_Å": {"Ga–O": 1.77}, "bond_order": 0.87, "relaxed_force_constant_N_per_m": 384, "ligand's_intrinsic_charge_e": -0.43}, {"ligand": "OEt", "count": 2, "distances_Å": {"Ga–O": 1.764}, "bond_order": 0.85, "relaxed_force_constant_N_per_m": 386, "ligand's_intrinsic_charge_e": -0.41}], "angles_degrees": {"O–Ga–O": [119, 120]}, "centre's_charge_e": {"intrinsic": 1.25, "Bader": 1.87}, "dipole_moment_D": 0.44, "highest_filled_level_eV": -7.85, "orbital_gap_eV": 6.96, "zero_point_energy_kJ_per_mol": 405.6, "entropy_at_298_K_J_per_mol_K": 450, "strongest_harmonic_infrared_bands_[cm⁻¹,km/mol]": [[714, 114], [865, 118], [1103, 120], [1133, 239], [3017, 120]], "atoms_Å": "Ga 0.000 0.000 0.000; O -0.556 -1.411 0.911; H -1.345 -1.236 1.427; C -0.714 2.424 -2.142; C -0.544 2.647 -0.657; O -0.902 1.512 0.109; H -0.483 3.336 -2.698; H -1.740 2.133 -2.371; H -0.037 1.640 -2.494; H 0.488 2.950 -0.441; H -1.195 3.460 -0.321; C 1.424 -2.340 -1.899; C 2.192 -1.307 -1.105; O 1.476 -0.094 -0.962; H 1.155 -1.945 -2.881; H 0.510 -2.631 -1.375; H 2.025 -3.240 -2.044; H 2.462 -1.717 -0.124; H 3.125 -1.056 -1.617"}}, {"species": "EtOH", "name": "ethanol", "formula": "C2H6O", "smiles": "CCO", "spin": "singlet"}], "run_times": ["search over shapes, conformers and spins, with the learned potential OrbMol-v2, 4 runs (3 to 25 atoms): 13 to 188 s each on 4 vCPUs (AMD EPYC, Intel Xeon).", "PBE0-D3(BJ) relaxations and vibrations, in the DFT code, 2 runs (19 to 25 atoms): 304 to 454 s each on 8 vCPUs (AMD EPYC, Intel Xeon).", "single points in four functionals, with PBE0's charges and bond orders, in the DFT code, 2 runs (19 to 25 atoms): 114 to 186 s each on 8 vCPUs (AMD EPYC).", "PBE0-D3(BJ) relaxations and vibrations, in the DFT code, 2 runs (3 to 9 atoms): 7 to 13 s each on 4 vCPUs (AMD EPYC).", "single points in four functionals, with PBE0's charges and bond orders, in the DFT code, 2 runs (3 to 9 atoms): 13 to 28 s each on 4 vCPUs (AMD EPYC).", "CCSD(T) in a triple-zeta basis, and MP2 in a quadruple-zeta one, in the DFT code, 2 runs (25 to 28 atoms): 36 to 42 s each on one H200.", "CCSD(T) in a triple-zeta basis, and MP2 in a quadruple-zeta one, in the DFT code (3 atoms): 3 s on 4 vCPUs (AMD EPYC).", "CCSD(T) in a triple-zeta basis, and MP2 in a quadruple-zeta one, in the DFT code (19 atoms): 424 s on 16 vCPUs (AMD EPYC).", "CCSD(T) in a triple-zeta basis, and MP2 in a quadruple-zeta one, in the DFT code (9 atoms): 7 s on 8 vCPUs (AMD EPYC).", "search for the saddle point, with the learned potential OrbMol-v2 (28 atoms): 473 s on 4 vCPUs (Intel Xeon).", "PBE0-D3(BJ) saddle search and vibrations, in the DFT code (28 atoms): 178 s on 16 vCPUs (AMD EPYC).", "single points in four functionals, with PBE0's charges and bond orders, in the DFT code (28 atoms): 130 s on 16 vCPUs (AMD EPYC)."]}